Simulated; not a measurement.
{"formula": "AgInGa", "space_group": "Pmmm", "property": "orbital make-up of the electronic states", "method": {"name": "r²SCAN, with Löwdin's projections of the states", "program": "our DFT code", "known_error": "In our tests on 61 crystals, our DFT code and VASP agreed within 0.05 eV on a centre and 1 point on a share nine times in ten, but another choice of orbitals often changes a share by 10 to 60% of itself, and typically moves a centre by 0.1 eV, or by 0.3 for an early metal's d and 0.7 for a metal's p."}, "notes": ["Our DFT code projects the states on free atoms' orbitals, made orthogonal by Löwdin's method, and our own script averages over energy, so counts and shares are approximate.", "A shell's centre is the mean energy of the middle 80% of its filled states, over all its element's atoms, and its marks are the means around their 10% and 90% points. Its count includes its share of the bonds, so a formally empty shell has one too.", "Energies are from the Fermi level, and states are counted down to −12 eV, or −17 for In 5s, In 5p, Ga 4s and Ga 4p. A shell may have gaps between its marks, so its centre is a mean and needn't be a level. Weight in a distant band can pull a mark far out, and the centre too.", "Densities of states are of both spins, and are converged to about 5%, except beside narrow peaks and in dips. Those at the Fermi level are averaged over about 0.1 eV, so beside a steep edge they take in its tail.", "The rest of the states lies in shells that aren't named, such as most elements' outer s, or in no orbital, as between the atoms. Most metals' empty p shells aren't projected on, so their neighbours' counts and shares take in part of that weight.", "These states are calculated without spin–orbit coupling, which would split In 5p."], "caution": "The crystal's structure or ground state is in some doubt; see the notes after the results.", "values": {"filled_shells": {"Ag 4d": {"electrons_per_atom": 9.7, "centre_eV": -5.49, "lower_mark_eV": -6.6, "upper_mark_eV": -4.3}, "In 5s": {"electrons_per_atom": 1.2, "centre_eV": -5.65, "lower_mark_eV": -8.7, "upper_mark_eV": -1.6}, "In 5p": {"electrons_per_atom": 2.1, "centre_eV": -3.42, "lower_mark_eV": -7.8, "upper_mark_eV": -0.6}, "Ga 4s": {"electrons_per_atom": 1.3, "centre_eV": -6.08, "lower_mark_eV": -9.1, "upper_mark_eV": -1.5}, "Ga 4p": {"electrons_per_atom": 2.1, "centre_eV": -3.41, "lower_mark_eV": -7.7, "upper_mark_eV": -0.6}}, "states_at_the_fermi_level_per_eV_per_atom": 0.3, "mean_states_per_eV_per_atom_in_ranges_from_the_fermi_level": {"−1.5 to 0 eV": 0.36, "−0.3 to 0 eV": 0.32, "0 to 0.3 eV": 0.3, "0 to 1.5 eV": 0.3}, "shares_at_the_fermi_level_percent": {"In 5p": 38, "Ga 4p": 32, "Ga 4s": 10, "In 5s": 7, "Ag 4d": 6, "the rest": 7}, "states_at_the_fermi_level_per_eV_per_atom_of_its_element": {"Ag 4d": 0.055, "In 5s": 0.06, "In 5p": 0.34, "Ga 4s": 0.089, "Ga 4p": 0.29}}, "structure": {"cell": {"a": 3.024, "b": 6.314, "c": 6.509}, "sites": [["Ag", "2q", 0, 0, 0.2804], ["In", "2o", 0.5, 0.2747, 0], ["Ga", "2p", 0.5, 0.2989, 0.5]], "relaxed_in": "r²SCAN", "starting_structure": "a calculated one from the Alexandria database"}, "ground_state": {"method": "r²SCAN", "program": "our DFT code", "energy_above_hull_meV_per_atom": 63, "magnetic_order": "none"}, "notes_on_the_results": {"notes": ["Within 1.5 eV of the Fermi level the density of states, per eV and atom and averaged over about 0.1 eV, is highest (0.40) at −1.35 eV. Within 1.5 eV of the Fermi level it is lowest (0.27) at +1.15 eV.", "The remaining notes are on the crystal's structure and ground state.", "The crystal's relaxation moved far from the starting structure.", "The crystal's relaxation began in space group P2/m with 6 atoms in the primitive cell, and ended within 0.03 Å of the higher symmetry of space group Pmmm."]}, "run_times": {"this_property": ["Our DFT code, r²SCAN single point with density of states (6 atoms, 432 k-points, 2,420-point k-mesh for the density of states): 23 s on 16 vCPUs (AMD EPYC)."]}}